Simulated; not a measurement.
{"formula": "Ru2WAl", "space_group": "P4/mmm", "property": "relaxed structure and formation energy", "method": {"name": "r²SCAN", "program": "dft", "known_error": "On alloys and other crystals with few anions or none in our tests, it missed measured formation enthalpies by 0.05 eV per atom and volumes by 1.5% on average. Its competing phases and elements may have used any of our builds. Put on one zero, their energies agreed within 0.13 meV per atom in nine of ten, but about one magnetic run in fifty ended in another state."}, "notes": ["A learned potential took the relaxation's first steps, and DFT finished it. No distortion of lower symmetry was looked for, except any that an order of spins or orbitals brings, so the crystal may be unstable against one.", "The values with spin–orbit coupling rest on a further run, with no atom moved. All the others leave it out.", "The hull is built from a list of measured and predicted phases of these elements, in the same method. Most of those were relaxed by a learned potential and then loosely by DFT, which in a few left the potential's cell as it was.", "In our tests the cohesive energies of 22 transition metals missed by 0.4 eV per atom on average, and a compound carries its elements' errors in proportion.", "The states at the Fermi level are averaged over about 0.1 eV.", "The formation energy is relative to hcp Ru, bcc W and fcc Al."], "values": {"formation_energy_eV_per_atom": -0.412, "energy_above_hull_meV_per_atom": 45, "cohesive_energy_eV_per_atom": 6.45, "band_gap_eV": 0.0, "states_at_fermi_level_per_eV_per_atom": 0.52, "unenhanced_sommerfeld_coefficient_mJ_per_K2_per_mol_of_atoms": 1.23, "density_g_per_cm3": 12.29, "volume_Å3_per_atom": 13.95, "magnetic_order": "none", "formation_energy_with_spin_orbit_eV_per_atom": -0.404, "band_gap_with_spin_orbit_eV": 0.0, "states_at_fermi_level_with_spin_orbit_per_eV_per_atom": 0.53, "dimensions_of_bonding": 3, "is_polar": false, "nearest_neighbours_Å": {"Ru–Al": 2.59, "Ru–W": 2.67}, "neighbours": {"Ru": "4 Al at 2.59 Å, 4 W at 2.67 Å and 5 Ru (4 at 2.98 and 1 at 3.00 Å)", "W": "8 Ru at 2.67 Å and 4 W at 2.98 Å", "Al": "8 Ru at 2.59 Å and 4 Al at 2.98 Å"}, "shortest_distances_of_other_pairs_Å": {"W–Al": 3.14}, "lowest_mixture_of_other_formulas": [{"formula": "WRu4Al3", "space_group": "I4/mmm", "share_of_atoms": 0.667, "formation_energy_eV_per_atom": -0.668, "structure_is_by_analogy": true}, {"formula": "WRu3", "space_group": "P6_3/mmc", "share_of_atoms": 0.222, "formation_energy_eV_per_atom": -0.051, "structure_is_from": "the Materials Project"}, {"formula": "W", "share_of_atoms": 0.111}], "energy_above_that_mixture_meV_per_atom": 45}, "structure": {"cell": {"a": 2.983, "c": 6.272}, "sites": [["Ru", "2g", 0, 0, 0.2608], ["W", "1c", 0.5, 0.5, 0], ["Al", "1d", 0.5, 0.5, 0.5]], "relaxed_in": "r²SCAN", "before_relaxation": {"source": "a calculated one from the Alexandria database", "space_group": "P4/mmm", "cell": {"a": 3.007, "c": 6.306}, "sites": [["Ru", "2g", 0, 0, 0.2609], ["W", "1c", 0.5, 0.5, 0], ["Al", "1d", 0.5, 0.5, 0.5]]}}, "notes_on_the_results": {"notes": ["Another structure of this formula, one built by analogy with a form of Ru₂CrAl, in space group Fm-3m, lies 55 meV per atom above the crystal.", "No lower state came from starting with parallel or opposed spins."]}, "run_times": {"relaxation_and_ground_state": ["The learned potential PET-MAD, first guess at the structure, which DFT may not use (4 atoms): 14 s on 4 vCPUs (AMD EPYC).", "r²SCAN single point, 9 runs: from 4 s (4 atoms, 576 k-points, light settings) to 12 s (8 atoms, 288 k-points, spin-polarised, light settings) on 4 vCPUs (AMD EPYC), summing to 68 s.", "r²SCAN relaxation (4 atoms, 648 k-points, 5 steps): 9 s on 4 vCPUs (AMD EPYC).", "r²SCAN relaxation (4 atoms, 3,584 k-points, 5 steps): 10 s on 16 vCPUs (AMD EPYC).", "r²SCAN single point with band energies (4 atoms, 784 k-points, bands at 337 k-points): 7 s on 4 vCPUs (AMD EPYC).", "r²SCAN single point with density of states (4 atoms, 2,744 k-points): 9 s on 4 vCPUs (AMD EPYC).", "r²SCAN+SOC single point with density of states (4 atoms, 2,744 k-points): 11 s on 16 vCPUs (AMD EPYC).", "Together these used 13 vCPU-minutes."]}}